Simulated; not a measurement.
{"reaction": "[Ru(H₂O)₆]³⁺ + C₇H₅N₂⁻ ⇌ [Ru(C₇H₆N₂)(OH)(H₂O)₄]²⁺ + H₂O", "what": "Binding of C₇H₅N₂⁻, to give Ru(III) with 1 × benzimidazole, at a net charge of +2", "ligand": {"name": "benzimidazole", "as_a_neutral_molecule": "C₇H₆N₂", "SMILES_without_its_movable_protons,_and_with_its_donors_numbered": "c12ccccc1[n-:1]c[n:2]2"}, "about": "An equilibrium in water at 25 °C and infinite dilution, of the sort that decides what wet etches, cleans and polishes dissolve and keep in solution. A complex here has one central atom, and is given in its lowest form found, with whatever number of bound waters that has. Ions and ligands are crossed to fill series, so many of these species would really precipitate, polymerise or react further, or form too slowly to be seen, and none of that is considered.", "series": ["Binding of C₇H₅N₂⁻, to give M(III) with 1 × benzimidazole, at a net charge of +2", "Binding of L, with a charge of −1, to give Ru(III) with 1 × L, at a net charge of +2", "Binding of C₇H₅N₂⁻, to give Ru(III) with n × benzimidazole, at a net charge of +3 − n"], "method": {"solvent": "There are two models of the water, both inside a continuum. The fuller one gives each solute 12 explicit outer waters, beyond any that are bound to its centre. The other has no outer waters. The continuum has no hydrogen bonds, and hydrates small or highly charged ions too weakly, so without outer waters a reaction that neutralises charge is often too favourable by many powers of ten.", "structures": "The learned potential OrbMol-v2, with a cheap continuum and corrections from DFT, searched the number of bound waters, the donors, the protons' places, the shape and the conformation. The lowest forms were then relaxed in B3LYP-D4 by PySCF, in C-PCM water with SMD's radii, with def2-SVP on H to F, def2-TZVP on heavier atoms (less the main groups' f functions), and diffuse functions on N, chalcogens and halogens. They were ranked by their free energy in ωB97M-V, the main method, less 8 kJ/mol for each bound water, which is our estimate of its gain from outer waters. The lowest was given outer waters, as were any close second and any likely form with one or two more bound waters, which may last only among outer ones. The lowest of those was then taken, by that method and the potential's vibrations, or by DFT's own where those were in doubt. It's used in every method. The model with no outer waters uses the form from which that cluster was begun, which needn't be its own lowest. Except under its clusters, a species is described below as it is with no outer waters.", "outer_waters": "The learned potential searched about 250 arrangements of the outer waters on that form, and B3LYP-D4 relaxed the whole of the likeliest cluster in which the solute keeps its protons and ligands. Its vibrations are from one-sided differences of DFT's forces, less the potential's estimate of their anharmonic error. A solute X has the chemical potential of X(H₂O)₁₂, less that of (H₂O)₁₂ at a twelfth of the liquid's concentration. One minimum so stands for the liquid's many arrangements. Bound waters may come off as it relaxes, which leaves more than 12 outer ones, and those further ones are subtracted at water's own chemical potential. The solute's conformation isn't searched again among the waters, so it may keep an inner hydrogen bond that they would really open. A free ligand, or an ion with only water's ligands, usually has the mean of two or three independent searches. Any CCSD(T) value with outer waters is ωB97M-V's, plus what CCSD(T) changes in the reaction without them, in which each proton is for this counted as H₃O⁺ less H₂O. There is none if a species has another form among the waters.", "free_energies": "All methods share the terms for nuclear motion: a rigid rotor with B3LYP-D4's unscaled harmonic vibrations, from differences of its forces, with Grimme's free-rotor entropy for modes under about 100 cm⁻¹. Small imaginary wavenumbers, which waters' nearly free turns often give, count as real. The terms include the spin's multiplicity and the symmetry number, which for a complex and its clusters is that of its donors on the nearest ideal polyhedron, halved if it's chiral and its ligand isn't. A linear complex has the whole molecule's, if that is larger. Other forms, conformers and orbital degeneracy aren't counted. Solutes are at 1 mol/L, and water is the pure liquid.", "energies": "Final energies are single points by PySCF, in the def2-TZVPD basis with density fitting, in SMD's continuum of water at 25 °C, with SMD18's radii for Br and I and at least 2 Å for each metal. Elements past Kr have def2's scalar-relativistic core potentials, and there is no other relativity, no spin–orbit coupling and no counterpoise correction. The second continuum is C-PCM, with 1.2 times the van der Waals radii (1.32 Å for H, and at least 2.4 Å for metals) and no surface tensions. The values in a vacuum are on the same structures. There most ions with two or more negative charges don't bind their last electrons, which only the basis holds in. Open shells are unrestricted. Several fillings of the centre's open shell were tried where its levels lie close.", "water": "With outer waters, a water molecule's chemical potential is the step from (H₂O)₁₂ to (H₂O)₁₃, by the means of about 16 searches of each. Without them, it's that of one molecule in the continuum, at 55.34 mol/L.", "properties": "Charges, spins and Wiberg's bond orders are of ωB97M-V's orbitals in SMD, in intrinsic atomic orbitals that are built on the free atoms' Hartree–Fock orbitals. The frontier levels are that calculation's too, where the lowest empty one is often a diffuse state, and the dipole is about the centre of mass.", "tests": "Of 464 species that were searched again with twice the starts, 13 came out over 14 kJ/mol lower with outer waters, which is 2.5 powers of ten in a constant, and 13 as much higher. The largest fall was 25 kJ/mol. Of 925 searches of outer waters on ions that had several, 1 ended over 25 kJ/mol above their middle one, or the lower of two. Such a stray is left out, but wouldn't be noticed in a complex with a ligand, which nearly always has only one. In 189 reactions with no outer waters, ωB97M-V/def2-QZVPPD was 2.9 kJ/mol from the main method on average (4.2% of their free energies' mean size). In 189 reactions with no outer waters, ωB97M-V by Psi4 was 0.9 kJ/mol from the main method on average (1.3% of their free energies' mean size).", "runs": "The runs below include those on rival forms, whose warnings needn't apply to the forms that are used."}, "results": [{"model": "with 12 outer waters", "equation": "[Ru(H₂O)₆]³⁺ + C₇H₅N₂⁻ ⇌ [Ru(C₇H₆N₂)(OH)(H₂O)₄]²⁺ + H₂O", "known_error": "Against 553 binding constants that were measured, or follow from measured constants, ωB97M-V's values with 12 outer waters were 2.5 powers of ten off on average (50% of their mean size), with a mean error of +1.8. The other methods' average misses were: PBE0-D3(BJ) 3.3, r²SCAN-D4 2.9, CCSD(T) 2.5 (on 131). Between like-charged cases that differ only in the ion or the ligand, the 2741 changes were off by 67% of their measured mean size, and 92% of the 1754 of a power of ten or more had the right sign. Within one oxidation state, the 2708 changes were off by 67% of their measured mean size, and 92% of the 1736 of a power of ten or more had the right sign. The check of ωB97M-V, whose marks were 2 powers of ten, 50% and 85%, was missed. For the 270 with a ligand that we class, like this one, as binding by one donor, the mean error was +0.3, with a standard deviation of 1.9. For the 51 with this case's charges, the mean error was +0.3, with a standard deviation of 2.1. Too few have this ion or this ligand to give an error for those.", "scatter": "Independent searches of one solute's outer waters scatter by about 6 kJ/mol, which here is a standard deviation of about 1.3 in the value.", "log₁₀ K of binding": {"ωB97M-V": 22.2, "PBE0-D3(BJ)": 21.4, "r²SCAN-D4": 21.7}, "agreement": "The 3 methods agree in sign, and span 0.8, or 4% of ωB97M-V's value. They share the structures and the model of the water, whose errors aren't in that spread."}, {"model": "with no outer waters", "equation": "[Ru(H₂O)₆]³⁺ + C₇H₅N₂⁻ ⇌ [Ru(C₇H₆N₂)(OH)(H₂O)₄]²⁺ + H₂O", "known_error": "Against 553 binding constants that were measured, or follow from measured constants, ωB97M-V's values with no outer waters were 9.3 powers of ten off on average (185% of their mean size), with a mean error of +9.3. The other methods' average misses were: PBE0-D3(BJ) 10.0, r²SCAN-D4 10.1, LC-ωPBE-D3(BJ) 10.4, CCSD(T) 9.1 (on 188). Between like-charged cases that differ only in the ion or the ligand, the 2741 changes were off by 121% of their measured mean size, and 93% of the 1754 of a power of ten or more had the right sign. Within one oxidation state, the 2708 changes were off by 120% of their measured mean size, and 93% of the 1736 of a power of ten or more had the right sign. The check of ωB97M-V, whose marks were 2 powers of ten, 50% and 85%, was missed. For the 270 with a ligand that we class, like this one, as binding by one donor, the mean error was +6.9, with a standard deviation of 5.1. For the 51 with this case's charges, the mean error was +10.5, with a standard deviation of 5.4. Too few have this ion or this ligand to give an error for those.", "log₁₀ K of binding": {"ωB97M-V": 31.9, "PBE0-D3(BJ)": 33.6, "r²SCAN-D4": 34.0, "LC-ωPBE-D3(BJ)": 34.0}, "agreement": "The 4 methods agree in sign, and span 2.1, or 7% of ωB97M-V's value. They share the structures and the model of the water, whose errors aren't in that spread.", "in_another_continuum": {"ωB97M-V in C-PCM": 42.6}}], "free_energy's_parts_kJ_per_mol": {"ωB97M-V energy in a vacuum": -1536.5, "ωB97M-V SMD solvation": 1347.0, "B3LYP-D4 nuclear motion, with spin and symmetry": 7.2, "total with no outer waters": -182.3, "ωB97M-V change to the model with outer waters": 55.7, "total with 12 outer waters": -126.5}, "species": [{"species": "[Ru(H₂O)₆]³⁺", "spin": "doublet", "spins_tried": ["doublet"], "ωB97M-V_⟨S²⟩": 0.752, "coordination_number": 6, "shape": "octahedral", "bonds_to_the_centre": [{"donor": "H₂O", "B3LYP-D4_lengths_Å": [2.025, 2.026, 2.033, 2.034, 2.084, 2.084], "ωB97M-V_bond_orders": [0.41, 0.41, 0.41, 0.41, 0.35, 0.35]}], "ωB97M-V_charges_e": {"Ru": 1.47, "H₂O, on average": 0.26}, "ωB97M-V_spin_on_the_centre": 0.92, "most_positive_proton": {"on": "O", "ωB97M-V_charge_e": 0.459, "B3LYP-D4_bond_length_Å": 0.975}, "ωB97M-V_levels_eV": {"highest filled": -10.667, "lowest empty": -1.834}, "ωB97M-V_dipole_D": 0.03, "ωB97M-V_SMD_solvation_energy_kJ_per_mol": -1990.6, "B3LYP-D4_zero_point_energy_kJ_per_mol": 409.2, "symmetry_number": 24, "searched": {"relaxations by the learned potential": 396, "constitutions ranked by DFT": 6, "forms that DFT began to relax": 10}, "its_clusters_with_outer_waters": [{"hydrogen_bonds_given_to_the_outer_waters": 12, "hydrogen_bonds_taken_from_them": 2, "ωB97M-V_charge_on_them_e": 0.99, "B3LYP-D4_bonds_to_the_centre_Å": {"H₂O": [2.018, 2.02, 2.039, 2.05, 2.105, 2.11]}, "ωB97M-V_chemical_potential_less_that_with_no_outer_waters_kJ_per_mol": -108.7}, {"hydrogen_bonds_given_to_the_outer_waters": 12, "hydrogen_bonds_taken_from_them": 2, "ωB97M-V_charge_on_them_e": 0.98, "B3LYP-D4_bonds_to_the_centre_Å": {"H₂O": [2.026, 2.027, 2.041, 2.057, 2.096, 2.103]}, "ωB97M-V_chemical_potential_less_that_with_no_outer_waters_kJ_per_mol": -104.3}, {"hydrogen_bonds_given_to_the_outer_waters": 12, "hydrogen_bonds_taken_from_them": 2, "ωB97M-V_charge_on_them_e": 1.02, "B3LYP-D4_bonds_to_the_centre_Å": {"H₂O": [2.021, 2.027, 2.031, 2.058, 2.094, 2.121]}, "ωB97M-V_chemical_potential_less_that_with_no_outer_waters_kJ_per_mol": -104.6}]}, {"species": "C₇H₅N₂⁻", "spin": "singlet", "ωB97M-V_most_negative_donor's_charge_e": -0.59, "ωB97M-V_levels_eV": {"highest filled": -7.773, "lowest empty": 1.339}, "ωB97M-V_dipole_D": 5.14, "ωB97M-V_SMD_solvation_energy_kJ_per_mol": -243.6, "B3LYP-D4_zero_point_energy_kJ_per_mol": 276.9, "symmetry_number": 2, "searched": {"relaxations by the learned potential": 132, "constitutions ranked by DFT": 1, "forms that DFT began to relax": 1}, "its_clusters_with_outer_waters": [{"hydrogen_bonds_given_to_the_outer_waters": 0, "hydrogen_bonds_taken_from_them": 4, "ωB97M-V_charge_on_them_e": -0.35, "ωB97M-V_chemical_potential_less_that_with_no_outer_waters_kJ_per_mol": 1.7}, {"hydrogen_bonds_given_to_the_outer_waters": 0, "hydrogen_bonds_taken_from_them": 4, "ωB97M-V_charge_on_them_e": -0.36, "ωB97M-V_chemical_potential_less_that_with_no_outer_waters_kJ_per_mol": -5.1}, {"hydrogen_bonds_given_to_the_outer_waters": 0, "hydrogen_bonds_taken_from_them": 4, "ωB97M-V_charge_on_them_e": -0.35, "ωB97M-V_chemical_potential_less_that_with_no_outer_waters_kJ_per_mol": -8.3}]}, {"species": "[Ru(C₇H₆N₂)(OH)(H₂O)₄]²⁺", "spin": "doublet", "spins_tried": ["doublet"], "ωB97M-V_⟨S²⟩": 0.753, "coordination_number": 6, "shape": "octahedral", "opposite_each_other": ["H₂O and H₂O", "H₂O and OH", "H₂O and ring N of C₇H₆N₂"], "bonds_to_the_centre": [{"donor": "ring N of C₇H₆N₂", "B3LYP-D4_lengths_Å": [2.029], "ωB97M-V_bond_orders": [0.51]}, {"donor": "OH", "B3LYP-D4_lengths_Å": [1.919], "ωB97M-V_bond_orders": [0.79]}, {"donor": "H₂O", "B3LYP-D4_lengths_Å": [2.107, 2.108, 2.123, 2.128], "ωB97M-V_bond_orders": [0.32, 0.32, 0.29, 0.27]}], "ωB97M-V_charges_e": {"Ru": 1.31, "C₇H₆N₂": 0.35, "OH": -0.45, "H₂O, on average": 0.2}, "ωB97M-V_spin_on_the_centre": 0.84, "the_ligands'_movable_protons_are_on": {"ring N": 1}, "most_positive_proton": {"on": "O", "ωB97M-V_charge_e": 0.445, "B3LYP-D4_bond_length_Å": 0.972}, "ωB97M-V_levels_eV": {"highest filled": -8.992, "lowest empty": -0.855}, "ωB97M-V_dipole_D": 9.04, "ωB97M-V_SMD_solvation_energy_kJ_per_mol": -856.3, "B3LYP-D4_zero_point_energy_kJ_per_mol": 623.3, "symmetry_number": 1, "searched": {"relaxations by the learned potential": 352, "constitutions ranked by DFT": 16, "forms that DFT began to relax": 17}, "B3LYP-D4_harmonic_wavenumbers_cm⁻¹": "22i 56 81 100 115 121 133 145 163 171 178 194 204 212 228 242 251 278 304 318 362 382 416 425 444 465 499 521 562 587 592 598 605 622 649 656 715 725 773 779 793 795 799 892 895 901 982 983 1008 1025 1035 1124 1145 1155 1215 1267 1299 1336 1408 1448 1492 1526 1546 1587 1594 1598 1633 1647 1679 3190 3201 3213 3235 3291 3589 3713 3716 3721 3732 3736 3786 3786 3794 3809", "B3LYP-D4_atoms_Å": "Ru 0.000 0.000 0.000; C -2.449 2.195 2.717; C -3.574 2.319 3.537; C -4.437 1.227 3.583; C -4.181 0.055 2.837; C -3.058 -0.064 2.021; C -2.184 1.030 1.963; N -0.987 1.236 1.270; C -0.561 2.455 1.592; N -1.402 3.061 2.446; H -3.759 3.228 4.111; H -5.330 1.276 4.210; H -4.882 -0.780 2.902; H -2.871 -0.973 1.450; H 0.344 2.923 1.212; O 0.161 1.357 -1.347; O 1.804 0.711 0.823; O -1.773 -0.753 -0.858; O 1.070 -1.372 -1.215; O -0.034 -1.538 1.470; H -0.527 1.256 -2.026; H 1.983 -1.554 -0.929; H 2.370 0.008 1.188; H -1.640 -1.079 -1.765; H 0.217 -1.295 2.377; H -1.280 4.001 2.818; H 0.649 -2.240 -1.343; H -2.505 -0.115 -0.918; H 2.356 1.179 0.172; H -0.845 -2.069 1.543", "its_clusters_with_outer_waters": [{"hydrogen_bonds_given_to_the_outer_waters": 10, "hydrogen_bonds_taken_from_them": 2, "ωB97M-V_charge_on_them_e": 0.56, "B3LYP-D4_bonds_to_the_centre_Å": {"ring N of C₇H₆N₂": [2.035], "OH": [1.963], "H₂O": [2.09, 2.096, 2.108, 2.109]}, "ωB97M-V_chemical_potential_less_that_with_no_outer_waters_kJ_per_mol": -63.1}], "the_first_cluster's_B3LYP-D4_atoms_Å": "Ru 0.000 0.000 0.000; C -3.030 2.681 1.364; C -4.332 2.945 1.801; C -5.191 1.853 1.907; C -4.760 0.544 1.593; C -3.462 0.285 1.157; C -2.592 1.378 1.037; N -1.256 1.465 0.647; C -0.915 2.749 0.747; N -1.940 3.510 1.162; H -4.653 3.958 2.049; H -6.218 2.010 2.244; H -5.462 -0.285 1.697; H -3.133 -0.725 0.920; H 0.067 3.148 0.508; O 0.293 0.926 -1.705; O 1.553 1.111 0.892; O -1.550 -1.127 -0.880; O 1.299 -1.550 -0.552; O -0.286 -1.010 1.808; H 0.016 0.349 -2.439; H 2.271 -1.345 -0.635; H 1.883 0.651 1.705; H -1.154 -1.797 -1.489; H 0.499 -0.931 2.408; H -1.908 4.538 1.298; H 1.003 -2.014 -1.373; H -2.124 -0.567 -1.472; H 2.342 1.294 0.319; H -0.484 -1.979 1.678; O -0.864 -3.578 1.354; H -1.645 -3.596 0.777; H -0.155 -3.962 0.813; O 2.153 2.395 -2.802; H 1.912 3.331 -2.721; H 1.429 1.888 -2.324; O -2.892 0.361 -2.662; H -3.855 0.364 -2.761; H -2.609 1.308 -2.597; O 3.908 -1.036 -0.590; H 4.448 -1.421 -1.297; H 3.972 -0.052 -0.690; O -0.749 -0.557 -4.320; H -1.561 -0.185 -3.919; H -0.203 0.204 -4.634; O 2.060 -0.472 3.008; H 2.816 -1.059 2.730; H 2.242 -0.187 3.916; O -1.600 2.737 -2.539; H -0.859 2.218 -2.139; H -1.849 3.395 -1.873; O 0.869 1.524 -5.159; H 1.411 1.849 -4.404; H 1.511 1.239 -5.827; O 4.081 -1.942 2.017; H 3.898 -2.894 1.998; H 4.084 -1.662 1.071; O -1.939 6.298 1.542; H -1.724 6.810 0.745; H -1.310 6.612 2.210; O 3.689 1.641 -0.701; H 4.344 2.288 -0.398; H 3.273 2.012 -1.522; O -0.032 -2.527 -2.652; H -0.207 -1.855 -3.364; H -0.116 -3.404 -3.054"}], "run_times": ["a search by a learned potential (OrbMol-v2, with a cheap continuum), with single points by B3LYP-D4 in C-PCM water in PySCF, 4 runs (3 to 19 atoms): 18 to 195 s each on 8 vCPUs (AMD EPYC).", "relaxation of the likeliest forms by B3LYP-D4 in C-PCM water, in PySCF, 2 runs (19 atoms): 747 to 863 s each on 8 vCPUs (AMD EPYC).", "a search by a learned potential (OrbMol-v2, with a cheap continuum), with single points and forces by B3LYP-D4 in C-PCM water in PySCF, 3 runs (19 to 30 atoms): 160 to 1,810 s each on 8 vCPUs (AMD EPYC, Intel Xeon).", "relaxation of the likeliest forms by B3LYP-D4 in C-PCM water, in PySCF, 2 runs (3 to 14 atoms): 17 to 66 s each on 4 vCPUs (AMD EPYC).", "vibrations by B3LYP-D4 in C-PCM water, in PySCF, 2 runs (3 to 14 atoms): 5 to 359 s each on 4 vCPUs (AMD EPYC).", "def2-TZVPD single points in PySCF, in four functionals in SMD water, and in ωB97M-V also in C-PCM and a vacuum, 6 runs (3 to 19 atoms): 11 to 653 s each on 4 vCPUs (AMD EPYC, Intel Xeon).", "vibrations by B3LYP-D4 in C-PCM water, in PySCF (19 atoms): 388 s on 16 vCPUs (AMD EPYC).", "a search of outer waters by a learned potential (OrbMol-v2, with a cheap continuum), 7 runs (50 to 66 atoms): 613 to 1,619 s each on 32 vCPUs (AMD EPYC, Intel Xeon).", "relaxation with outer waters by B3LYP-D4 in C-PCM water, in PySCF, 6 runs (50 to 55 atoms): 504 to 1,447 s each on 16 vCPUs (AMD EPYC, Intel Xeon).", "vibrations with outer waters by B3LYP-D4 in C-PCM water, in PySCF, 21 runs (50 to 66 atoms): 991 to 5,706 s each on 32 vCPUs (AMD EPYC, Intel Xeon).", "def2-TZVPD single points in PySCF, in three functionals in SMD water, 6 runs (50 to 55 atoms): 923 to 2,246 s each on 16 vCPUs (AMD EPYC).", "relaxation of the likeliest forms by B3LYP-D4 in C-PCM water, in PySCF, 2 runs (30 atoms): 2,653 to 3,073 s each on 16 vCPUs (AMD EPYC).", "def2-TZVPD single points in PySCF, in four functionals in SMD water, and in ωB97M-V also in C-PCM and a vacuum, 4 runs (30 atoms): 1,138 to 1,524 s each on 8 vCPUs (AMD EPYC).", "vibrations by B3LYP-D4 in C-PCM water, in PySCF (30 atoms): 1,277 s on 32 vCPUs (AMD EPYC).", "relaxation with outer waters by B3LYP-D4 in C-PCM water, in PySCF (66 atoms): 2,004 s on 32 vCPUs (Intel Xeon).", "def2-TZVPD single points in PySCF, in three functionals in SMD water (66 atoms): 1,776 s on 32 vCPUs (AMD EPYC)."]}